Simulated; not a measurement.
{"formula": "RbCu4F8", "space_group": "C2/m", "property": "a calculation that gave no result", "of": {"calculation": "the spins' linear response", "settings": {"transition": "Curie", "functional": "r2SCAN"}}, "method": {"name": "the spins' linear response, for the crystal as relaxed in r²SCAN+U (U = 3 eV on Cu)", "program": "dft"}, "notes": ["The remaining notes are on the crystal's structure and ground state.", "r²SCAN+U can choose the wrong magnetic order, or give one to a crystal that really has none."], "caution": "The crystal's structure or ground state is in some doubt; see the notes after the results.", "structure": {"cell": {"a": 11.512, "b": 5.935, "c": 7.611, "beta": 118.81}, "sites": [["Rb", "2a", 0, 0, 0], ["Cu", "2c", 0, 0, 0.5], ["Cu", "2d", 0, 0.5, 0.5], ["Cu", "4f", 0.25, 0.25, 0.5], ["F", "4i", 0.2367, 0, 0.6568], ["F", "4i", 0.2605, 0, 0.3381], ["F", "8j", 0.0208, 0.2335, 0.3433]], "relaxed_in": "r²SCAN+U (U = 3 eV on Cu)", "starting_structure": "a calculated one from the Alexandria database"}, "ground_state": {"method": "r²SCAN+U", "program": "dft", "energy_above_hull_meV_per_atom": 94, "magnetic_order": "ferromagnetic", "kind_of_order_is_decided_in_this_method": false}, "notes_on_the_results": {"notes": ["The calculation in r²SCAN gave no ordering temperature. The response leaves out the U with which the crystal was relaxed. The response couldn't be completed, as happens where a moment dies on the finer mesh or the state is unstable, so there are no values.", "The remaining notes are on the crystal's structure and ground state.", "The lowest calculated mixture of competing phases rests on the fitted energy of Cu, with which that metal's compounds are usually off by 0.1 eV for each of its atoms, and seldom by over 0.3. Alloys and other metal-rich compounds of Cu are left out in r²SCAN+U, and one of them might lower the mixture.", "The magnetic order is undecided, since the lowest states are too close to rank with confidence.", "The ground state's Fermi level lies less than 0.1 eV above a gap of about 1.5 eV, with 1 electron between them for every 13 atoms.", "The crystal comes out as a metal with its U, which suits insulators: a U favours moments, and an order of charges or orbitals that would open a gap can be missed."]}, "run_times": {"this_calculation": ["r²SCAN single point (13 atoms, 72 k-points, spin-polarised, light settings): 38 s on 4 vCPUs (Intel Xeon).", "r²SCAN single point with exchange couplings, stopped by an error (13 atoms, 400 k-points, spin-polarised): 15 min on 16 vCPUs (Intel Xeon).", "Together these used 4.0 vCPU-hours."]}}